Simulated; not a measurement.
{"formula": "SrIrGe2", "space_group": "Cmcm", "property": "relaxed structure and formation energy", "method": {"name": "r²SCAN", "program": "dft", "known_error": "On alloys and other crystals with few anions or none in our tests, it missed measured formation enthalpies by 0.05 eV per atom and volumes by 1.5% on average. Its competing phases and elements may have used any of our builds. Put on one zero, their energies agreed within 0.13 meV per atom in nine of ten, but about one magnetic run in fifty ended in another state."}, "notes": ["A learned potential took the relaxation's first steps, and DFT finished it. No distortion of lower symmetry was looked for, except any that an order of spins or orbitals brings, so the crystal may be unstable against one.", "The values with spin–orbit coupling rest on a further run, with no atom moved. All the others leave it out.", "The hull is built from a list of measured and predicted phases of these elements, in the same method. Most of those were relaxed by a learned potential and then loosely by DFT, which in a few left the potential's cell as it was.", "In our tests the cohesive energies of 22 transition metals missed by 0.4 eV per atom on average, and a compound carries its elements' errors in proportion.", "The states at the Fermi level are averaged over about 0.1 eV.", "A label such as Ge1 counts that element's sites, in the structure's order.", "The formation energy is relative to fcc Sr (ferromagnetic in r²SCAN, unlike the real metal; the moments lower that metal by about 8 meV per Sr atom), fcc Ir and diamond Ge.", "Our list of phases has no other structure of this formula, so none was compared."], "structure": {"cell": {"a": 4.543, "b": 17.437, "c": 4.3}, "sites": [["Sr", "4c", 0, 0.1063, 0.25], ["Ir", "4c", 0, 0.3187, 0.25], ["Ge", "4c", 0, 0.4577, 0.25], ["Ge", "4c", 0, 0.7521, 0.25]], "relaxed_in": "r²SCAN", "before_relaxation": {"source": "a calculated one from the Alexandria database", "space_group": "Cmcm", "cell": {"a": 4.54, "b": 17.573, "c": 4.372}, "sites": [["Sr", "4c", 0, 0.1068, 0.25], ["Ir", "4c", 0, 0.3188, 0.25], ["Ge", "4c", 0, 0.4583, 0.25], ["Ge", "4c", 0, 0.7512, 0.25]]}}, "values": {"formation_energy_eV_per_atom": -0.656, "energy_above_hull_meV_per_atom": 10, "cohesive_energy_eV_per_atom": 4.82, "band_gap_eV": 0.0, "states_at_fermi_level_per_eV_per_atom": 0.43, "unenhanced_sommerfeld_coefficient_mJ_per_K2_per_mol_of_atoms": 1.02, "density_g_per_cm3": 8.29, "volume_Å3_per_atom": 21.29, "magnetic_order": "none", "formation_energy_with_spin_orbit_eV_per_atom": -0.647, "band_gap_with_spin_orbit_eV": 0.0, "states_at_fermi_level_with_spin_orbit_per_eV_per_atom": 0.44, "dimensions_of_bonding": 3, "is_polar": false, "nearest_neighbours_Å": {"Ir–Ge": 2.42, "Sr–Ge": 3.27}, "neighbours": {"Sr": "10 Ge at 3.27 to 3.45 Å and 4 Ir at 3.39 Å", "Ir": "5 Ge (1 at 2.42, 2 at 2.48 and 2 at 2.55 Å) and 4 Sr at 3.39 Å", "Ge1": "1 Ir at 2.42 Å, 2 Ge at 2.61 Å and 6 Sr (4 at 3.32 and 2 at 3.45 Å)", "Ge2": "4 Ir (2 at 2.48 and 2 at 2.55 Å), 4 Ge at 3.13 Å and 4 Sr (2 at 3.27 and 2 at 3.41 Å)"}, "shortest_distances_of_other_pairs_Å": {"Ir–Ir": 3.94}, "lowest_mixture_of_other_formulas": [{"formula": "SrIr2Ge2", "space_group": "I4/mmm", "share_of_atoms": 0.625, "formation_energy_eV_per_atom": -0.721, "structure_is_from": "the Materials Project"}, {"formula": "SrGe2", "space_group": "P-3m1", "share_of_atoms": 0.375, "formation_energy_eV_per_atom": -0.572, "structure_is_from": "the Materials Project"}], "energy_above_that_mixture_meV_per_atom": 10}, "notes_on_the_results": {"notes": ["The relaxed crystal is itself among the listed phases, one from Alexandria.", "No lower state came from starting with parallel or opposed spins."]}, "run_times": {"relaxation_and_ground_state": ["The learned potential PET-MAD, first guess at the structure, which DFT may not use (8 atoms): 11 s on 4 vCPUs (Intel Xeon).", "r²SCAN single point, 8 runs (8 atoms): from 8 s (216 k-points, light settings) to 21 s (196 k-points, spin-polarised, light settings) on 4 vCPUs (AMD EPYC), summing to 1.8 min.", "r²SCAN single point, 4 runs (16 atoms, spin-polarised, light settings): from 11 s (108 k-points) to 17 s (120 k-points) on 16 vCPUs (AMD EPYC), summing to 56 s.", "r²SCAN relaxation (8 atoms, 280 k-points, 6 steps): 10 s on 16 vCPUs (AMD EPYC).", "r²SCAN single point with band energies (8 atoms, 270 k-points, bands at 238 k-points): 8 s on 16 vCPUs (AMD EPYC).", "r²SCAN single point with density of states (8 atoms, 140 k-points, 1,120-point k-mesh for the density of states): 9 s on 16 vCPUs (AMD EPYC).", "r²SCAN+SOC single point with density of states (8 atoms, 140 k-points, 1,120-point k-mesh for the density of states): 21 s on 16 vCPUs (AMD EPYC).", "Together these used 36 vCPU-minutes."]}}